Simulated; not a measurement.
{"property": "capture of carriers at a defect's level", "host": "α-Al₂O₃", "formula": "Al2O3", "space_group": "R-3c", "defect": "Mo on a site of Al", "symbol": "Mo_Al", "level": "(-3/-4)", "method": "Every value is calculated by DFT, and not measured, in our plane-wave PAW DFT code. Each is under its method's name: the screened hybrid HSE06; DD-r²SCAN, which is r²SCAN with a share of 1/ε∞ = 0.322 of unscreened exact exchange; the middle-range hybrid HISS; or plain r²SCAN, whose gap is too narrow. The cell has 190 sites, on r²SCAN's lattice, with one mean-value k-point and smooth cutoffs centred on 510 eV (HSE06 and HISS) and 540 eV (DD-r²SCAN and r²SCAN). Each charge's start came from a search of many sites, shapes and spins in r²SCAN and HSE06. HSE06 relaxed those starts. To find two states that a downhill path joins, one charge's structure is then given the other charge and relaxed. Each method relaxed both states at those spins, and followed each along the line through the minima, with closed shells kept unpolarised. Lower electronic states were searched for at both minima's structures, and not at the other points. The points take a looser SCF tolerance than the default, which moved a test's energy by under 0.2 meV. Where the carrier leaves its orbital on the defect, the difference of the two curves is extended as a straight line. Levels have Kumagai and Oba's correction (Phys. Rev. B 89, 195205), and count from that method's own band edges. The ions beyond the cell are added, as a second vibration that a point charge displaces, to the relaxation energies, Huang–Rhys factors, light, barriers and cross-sections. Cross-sections follow Alkauskas, Yan and Van de Walle (Phys. Rev. B 90, 075202), on each method's anharmonic curves. All take HSE06's electron–phonon coupling with the bands within 26 meV of the edge, uncorrected for the cell's charge, and a point charge's Sommerfeld factor at HSE06's harmonic mean mass. That analysis is by our own code. There is no spin–orbit coupling, dispersion term, vibrational entropy or narrowing of the gap by vibrations.", "lab_check": {"result": "This kind missed most of the marks that were set before it was compared with measurements. Only its levels passed. The figures are HSE06's, mostly for Si, Ge and GaN, and no gate oxide or silicon nitride was checked.", "levels": "Passed in HSE06 and DD-r²SCAN, and missed in the other two. 55 of 57 were found, and missed by 0.13 eV on average (10% of the gap), and by up to 0.67. DD-r²SCAN's missed by 0.13, HISS's by 0.18 and r²SCAN's by 0.28. Differences within a host missed by 0.14 eV, which is 90% of their mean size, though those over 0.2 eV had the right sign in 93% of pairs. The only three in oxides (Ga₂O₃ and ZnO) were all about 0.4 eV too shallow (34 to 71% of their depth). HSE06's gaps of GaN and AlN are 8% too narrow, and the other hybrids' 5 to 16% too wide. Oxides' gaps may be further off.", "relaxation_energies": "Missed. 20 were too large by 0.17 eV on average (53% of the measured mean), as an offset and not a factor, and the other hybrids' were larger still. In GaN about 0.07 eV of that comes from how the measured ones are defined. Changes within a host were good to 28%, and those over 0.1 eV had the right sign in 96% of pairs. Ten phonon energies were 37% too low, largely as they leave out the ions beyond the cell.", "light": "Missed. All 16 energies were too low, by 0.45 eV on average (17%; DD-r²SCAN's missed by 12% and HISS's by 11%) and by up to 1.3 in ZnO, though changes over 0.2 eV within a host all had the right sign. Ten widths in GaN were within 11% on average, but their order was unreliable.", "cross_sections": "Missed badly. 30 of 44 got a value. The 16 that release under three times their relaxation energy were off by a median factor of 10, and by up to 10⁵. The other 14 were off by a median factor of about 6,000, and by up to 10¹⁰ or more, nearly all too low, as were all 7 at attractive centres.", "barriers": "Missed. The cross-sections' own had a value for only 11, which missed by 0.02 eV on average, or as much as their size. Of the 16 classical barriers on the curves, 8 were under 0.1 eV, and the rest were 0.12 to 2.3 eV. So a high barrier or a small cross-section here doesn't show that the real capture is slow."}, "known_error": "A random sample, of 69 levels of 25 defects, was repeated in HSE06 in a cell about twice as large, at one k-point. In gaps over 2 eV the levels moved by 0.3% of the gap on average, the relaxation energies by 1.5% of their mean and the barriers by 5% of theirs. In narrower gaps those were 1.3%, 7% and 27%, the last mostly in a few cases. Cross-sections typically moved under twofold, but at worst by over 10⁵ (in Ge). By the later, fuller set of those repeats, about one in nine distances between the minima, and one in seven Huang–Rhys factors, moved by 10% or more. Searching 26 crossings in all coordinates changed their barriers by about 20% of their mean, and lowered 5 by over 0.1 eV. In a small cell, VASP's HSE06 repeated 172 sums of the two relaxation energies to 0.3% of their mean in the wider gaps, and to 0.5% in the narrower. In one more it ended in another electronic state, and was 55% higher. A barrier that rests on an extended curve is rough. Searching 47 defects again, with three times the random moves, found a state that was over 0.1 eV lower at 5 of their 154 stable charges (3%), all in oxides.", "definitions": "Q is the mass-weighted distance along the straight line from the higher charge's minimum (x = 0) to the lower's (x = 1). A charge's relaxation energy is its energy at the other's structure above its own minimum. Its phonon energy is from the cell's curvature along Q about that minimum, and its Huang–Rhys factor counts the phonons in its relaxation. A barrier on the curves is the least classical energy at which the two states meet, with the carrier at its band's edge. Tunnelling or a crossing off the line can make a real activation energy far lower, and a repulsive centre's field adds to it. Marcus's is (released − λ)²/4λ, for the mean relaxation energy λ, where the two are within twofold. A capture is inverted if it releases more than the final charge's relaxation energy. Light's energies are vertical ones, between the level and that band's edge. They're given where they lie in the gap and both charges keep the carrier on the defect, and don't show that it glows. A width is at half height, for a Gaussian. It takes one vibration along the line for all those in the cell, and so is narrower than they would give wherever soft and stiff ones both take part. A cross-section is for direct capture by many phonons alone, into one final structure, and is the coefficient over √(3kT/m), with the density-of-states mass. It leaves out capture through excited or hydrogen-like states, other vibrations, Auger capture and light, so a real one can be far larger. The carrier is taken to be in its band, though many oxides trap holes by themselves. A host's atom between the sites, with an empty site beside it, has sometimes just swung aside by about 1 Å, with its bonds whole. A small v is a vacancy.", "notes_with_values_in_HSE06_unless_they_name_another_method": ["Some of these results are doubtful; see the notes after them."], "band_gap_eV": {"HSE06": 8.11, "DD-r²SCAN": 10.15, "HISS": 9.45, "r²SCAN": 7.15}, "level_above_valence_band_eV": {"HSE06": 6.43, "DD-r²SCAN": 7.45, "HISS": 7.14, "r²SCAN": 5.63}, "distance_between_the_minima_u½Å": {"HSE06": 1.15, "DD-r²SCAN": 1.2, "HISS": 1.18, "r²SCAN": 1.16}, "longest_move_of_an_atom_Å": {"HSE06": 0.09, "DD-r²SCAN": 0.1, "HISS": 0.1, "r²SCAN": 0.09}, "part_of_each_relaxation_energy_from_ions_beyond_the_cell_eV": 0.39, "states": [{"charge": -3, "net_spin_μB": 0, "structure_in_HSE06": "One O lies between the sites, with 4 Al at 1.83 to 2.00 Å and 2 O at 2.18 to 2.30 Å. One O lies between the sites, with 4 Al at 1.83 to 1.97 Å and 3 O at 2.18 to 2.30 Å. One Mo lies 0.37 Å from a 6-fold site of Al, with 5 O at 2.01 to 2.34 Å and 2 Al at 2.50 to 2.51 Å. A 4-fold site of O is empty, 1.71 Å from the O, 3.75 Å from the O and 1.60 Å from the Mo. A 4-fold site of O is empty, 1.21 Å from the O, 1.03 Å from the O and 4.31 Å from the Mo. The two empty sites are 2.73 Å apart. Of the host's other atoms, these have drawn together: Al–Al from 3.22 to 2.60 Å. Of the host's other atoms, these have drawn apart: Al–O from 1.97 to 2.59 Å.", "relaxation_energy_eV": {"HSE06": 1.07, "DD-r²SCAN": 1.12, "HISS": 1.12, "r²SCAN": 1.05}, "phonon_energy_meV": {"HSE06": 65, "DD-r²SCAN": 65, "HISS": 66, "r²SCAN": 64}, "Huang_Rhys_factor": {"HSE06": 14.0, "DD-r²SCAN": 15.0, "HISS": 15.0, "r²SCAN": 14.0}}, {"charge": -4, "net_spin_μB": 1, "structure_in_HSE06": "One O lies between the sites, with 4 Al at 1.85 to 1.96 Å and 2 O at 2.17 to 2.30 Å. One O lies between the sites, with 4 Al at 1.83 to 1.94 Å and 3 O at 2.17 to 2.29 Å. One Mo lies 0.39 Å from a 6-fold site of Al, with 5 O at 2.09 to 2.34 Å and 3 Al at 2.45 to 2.55 Å. A 4-fold site of O is empty, 1.75 Å from the O, 3.78 Å from the O and 1.58 Å from the Mo. A 4-fold site of O is empty, 1.17 Å from the O, 1.06 Å from the O and 4.28 Å from the Mo. The two empty sites are 2.73 Å apart. Of the host's other atoms, these have drawn together: Al–Al from 3.22 to 2.53 Å. Of the host's other atoms, these have drawn apart: Al–O from 1.97 to 2.67 Å.", "relaxation_energy_eV": {"HSE06": 1.07, "DD-r²SCAN": 1.12, "HISS": 1.12, "r²SCAN": 1.05}, "phonon_energy_meV": {"HSE06": 65, "DD-r²SCAN": 65, "HISS": 66, "r²SCAN": 64}, "Huang_Rhys_factor": {"HSE06": 14.0, "DD-r²SCAN": 15.0, "HISS": 15.0, "r²SCAN": 14.0}}], "electron_capture": {"reaction": "Mo_Al(-3) + e⁻ → Mo_Al(-4)", "centre": "repulsive", "energy_released_eV": {"HSE06": 1.68, "DD-r²SCAN": 2.7, "HISS": 2.31, "r²SCAN": 1.52}, "barrier_on_the_curves_eV": {"HSE06": 0.09, "r²SCAN": 0.05}, "Marcus's_barrier_eV": {"HSE06": 0.09, "DD-r²SCAN": 0.56, "HISS": 0.32, "r²SCAN": 0.05}, "emitted_light_eV": {"HSE06": 0.61, "DD-r²SCAN": 1.58, "HISS": 1.19, "r²SCAN": 0.47}, "its_width_at_0_K_eV": {"DD-r²SCAN": 0.71, "HISS": 0.71}, "absorbed_light_that_frees_the_carrier_eV": {"HSE06": 2.75, "DD-r²SCAN": 3.81, "HISS": 3.42, "r²SCAN": 2.57}, "doubts_on_the_cross_section": "With the coupling at Mo_Al(-3) instead, HSE06 gives 8.6e-23 cm². A point charge overstates the repulsion of so heavy or weakly screened a carrier.", "direct_multiphonon_cross_section_at_300_K_cm²": {"HSE06": 1.1e-21, "DD-r²SCAN": "under 1e-24", "HISS": 2.9e-23, "r²SCAN": 2.1e-21}, "in_HSE06": {"coupling_eV_per_u½Å": 0.021, "coupling_taken_at": "Mo_Al(-4)", "Sommerfeld_factor_at_300_K": 7.3e-06, "coefficient_at_300_K_cm³_per_s": 2e-14, "cross_section_cm²": {"150 K": 2.7e-23, "450 K": 6.9e-21}, "its_activation_energy_near_300_K_eV": 0.12}}, "hole_capture": {"reaction": "Mo_Al(-4) + h⁺ → Mo_Al(-3)", "centre": "attractive", "energy_released_eV": {"HSE06": 6.43, "DD-r²SCAN": 7.45, "HISS": 7.14, "r²SCAN": 5.63}, "barrier_on_the_curves_eV": {"HSE06": "over 2.5", "DD-r²SCAN": "over 2.5", "HISS": "over 2.5", "r²SCAN": "over 2.5"}, "Marcus's_barrier_eV": {"HSE06": "over 2.5", "DD-r²SCAN": "over 2.5", "HISS": "over 2.5", "r²SCAN": "over 2.5"}, "emitted_light_eV": {"HSE06": 5.37, "DD-r²SCAN": 6.34, "HISS": 6.02, "r²SCAN": 4.59}, "its_width_at_0_K_eV": {"HSE06": 0.69, "DD-r²SCAN": 0.7, "HISS": 0.7, "r²SCAN": 0.68}, "absorbed_light_that_frees_the_carrier_eV": {"HSE06": 7.5, "DD-r²SCAN": 8.57, "HISS": 8.26, "r²SCAN": 6.69}, "doubts_on_the_cross_section": "In HSE06 the capture releases over three times its relaxation energy, where one vibration gives far too little, and other routes usually take over. An attractive centre often captures much faster through its hydrogen-like states.", "direct_multiphonon_cross_section_at_300_K_cm²": {"HSE06": "under 1e-24", "DD-r²SCAN": "under 1e-24", "HISS": "under 1e-24", "r²SCAN": "under 1e-24"}, "in_HSE06": {"coupling_eV_per_u½Å": 0.031, "coupling_taken_at": "Mo_Al(-3)", "Sommerfeld_factor_at_300_K": 61.0}}, "agreement_between_methods": {"the_level_lies": {"in the gap's upper half": "HSE06, DD-r²SCAN, HISS and r²SCAN"}, "the_lower_barrier_on_the_curves_is": {"the electron's": "HSE06, DD-r²SCAN, HISS and r²SCAN"}, "the_electron's_capture_is": {"inverted": "HSE06, DD-r²SCAN, HISS and r²SCAN"}, "the_hole's_capture_is": {"inverted": "HSE06, DD-r²SCAN, HISS and r²SCAN"}, "range_of_λ_among_the_hybrids_as_percent_of_its_mean": 5}, "atoms_in_HSE06": {"orbital_that_takes_the_carrier": "By Löwdin's projections at x = 0.5 and one k-point, which can make like atoms differ, it has 84% on Mo1 (mostly d), and 0% on the half of the atoms that is furthest from the defect.", "bonds_and_near_distances_that_change_most_Å_from_-3_to_-4": ["O8–Al2 2.269 → 2.384", "O3–Mo1 2.010 → 2.087", "O7–Al1 2.121 → 2.196", "O4–Mo1 2.062 → 2.126", "O5–Mo1 2.082 → 2.139", "O2–Al3 2.004 → 1.958"], "columns": "atom | place at x = 0, in Å from the defect's middle | move to x = 1, in Å | moments at x = 0 and 1, in μB | Bader charges likewise", "nearest_atoms": ["Mo1 | -0.96 -1.70 2.14 | 0.01 -0.02 -0.04 | 0.00 0.81 | 0.04 -0.47", "O1 | 0.86 1.18 -1.96 | 0.01 0.00 -0.03 | 0.00 0.00 | -1.72 -1.72", "O2 | -0.13 0.52 -0.13 | 0.02 0.01 -0.03 | 0.00 0.00 | -1.76 -1.76", "Al1 | 0.98 -0.72 0.64 | -0.03 -0.01 0.05 | 0.00 -0.01 | 2.40 2.34", "Al2 | -0.99 0.73 1.53 | -0.02 -0.06 -0.03 | 0.00 0.01 | 2.46 2.41", "Al3 | 1.23 1.98 -0.36 | 0.00 -0.02 -0.01 | 0.00 0.00 | 2.59 2.59", "Al4 | -0.97 0.77 -1.79 | 0.00 0.00 -0.01 | 0.00 0.00 | 2.59 2.59", "Al5 | 1.38 -0.56 -2.42 | 0.00 -0.01 0.01 | 0.00 0.00 | 2.58 2.58", "Al6 | 1.22 1.99 -3.73 | 0.00 -0.01 0.00 | 0.00 0.00 | 2.58 2.58", "O3 | -1.90 -0.38 3.33 | 0.01 0.03 0.03 | 0.00 0.03 | -1.59 -1.63", "Al7 | -1.09 -1.97 -0.34 | 0.01 0.00 0.01 | 0.00 0.00 | 2.51 2.48", "O4 | 0.72 -2.09 3.27 | 0.04 -0.01 0.04 | 0.00 0.03 | -1.63 -1.67", "O5 | -2.65 -2.02 0.97 | -0.07 -0.01 -0.03 | 0.00 0.03 | -1.63 -1.66", "O6 | -0.29 -3.36 1.00 | 0.02 -0.07 -0.01 | 0.00 0.03 | -1.64 -1.66", "O7 | 0.58 -1.81 -1.13 | 0.00 -0.01 -0.04 | 0.00 0.00 | -1.74 -1.74", "O8 | 0.43 0.84 3.30 | 0.03 0.05 0.07 | 0.00 0.01 | -1.73 -1.73"]}, "curves_in_HSE06": {"columns": "x | Q in u½Å | the cell's energy in eV above its own minimum, of Mo_Al(-3) | of Mo_Al(-4). Brackets mark a point that the curve leaves out, as one charge's electrons are changing their state there or before it, and a dash one that wasn't obtained.", "points": ["-1.95 | -2.24 | 2.599 | (5.617)", "-1.43 | -1.65 | 1.401 | 3.957", "-0.94 | -1.08 | 0.601 | 2.527", "-0.45 | -0.52 | 0.141 | 1.426", "0.00 | 0.00 | 0.000 | 0.674", "0.25 | 0.29 | 0.042 | 0.379", "0.50 | 0.58 | 0.169 | 0.168", "0.75 | 0.86 | 0.379 | 0.042", "1.00 | 1.15 | 0.672 | 0.000", "1.45 | 1.68 | 1.417 | 0.140", "1.94 | 2.24 | 2.516 | 0.600", "2.44 | 2.81 | 3.956 | 1.399", "2.97 | 3.42 | 5.808 | 2.599"]}, "host_crystal": {"primitive_cell_Å": ["-4.7596 0.0000 0.0000", "2.3798 -4.1219 0.0000", "-2.3798 1.3740 4.3321"], "supercell_matrix": [[-2, -3, -1], [0, 2, -1], [3, 0, -1]], "nearest_image_Å": 12.7, "means_over_directions_in_r²SCAN": {"optical_permittivity": 3.1, "static_permittivity": 10.1, "mean_longitudinal_optical_phonon_meV": 108}, "masses_of_one_band_and_valley_in_HSE06": {"electron": {"density_of_states": 0.38, "harmonic_mean": 0.38}, "hole": {"density_of_states": 2.1, "harmonic_mean": 0.9}}}, "notes_on_the_results": {"notes_with_values_in_HSE06_unless_they_name_another_method": ["This Mo_Al(-3) lies 1.54 eV above the lowest that was found at that charge, and so is metastable. The level between the two charges' lowest states is at 7.97 eV from the valence band's edge.", "At its own structure Mo_Al(-3) has a lower electronic state than the one whose values are given: by 0.12 eV in HSE06 (net spin 2 μB), 0.33 eV in DD-r²SCAN (net spin 2 μB), 0.21 eV in HISS (net spin 2 μB) and 0.16 eV in r²SCAN (net spin 2 μB).", "At the other charge's structure Mo_Al(-3) has a lower electronic state than the one whose values are given: by 0.18 eV in HSE06 (net spin 2 μB), 0.37 eV in DD-r²SCAN (net spin 2 μB), 0.24 eV in HISS (net spin 2 μB) and 0.26 eV in r²SCAN (net spin 2 μB).", "In HSE06, DD-r²SCAN, HISS and r²SCAN the charge correction of Mo_Al(-4) is large or fits poorly, so the level is less sure."]}, "run_times": ["HSE06 relaxation and search for lower electronic states in our DFT code, 4 runs (190 atoms): 19 to 38 s each on one H100.", "HSE06 in our DFT code: both charges' relaxations, the points of both curves, and the searches for lower electronic states (190 atoms): 179 s on one H100.", "HSE06 relaxation of the perfect supercell, and band edges in the primitive cell, in our DFT code (190 atoms): 22 s on one H200.", "HSE06 electron–phonon couplings with the band edges in our DFT code (190 atoms): 107 s on one H100.", "DD-r²SCAN in our DFT code: both charges' relaxations, the points of both curves, and the searches for lower electronic states (190 atoms): 244 s on one H100.", "DD-r²SCAN relaxation of the perfect supercell, and band edges in the primitive cell, in our DFT code (190 atoms): 14 s on one H200.", "HISS in our DFT code: both charges' relaxations, the points of both curves, and the searches for lower electronic states (190 atoms): 319 s on one H100.", "HISS relaxation of the perfect supercell, and band edges in the primitive cell, in our DFT code (190 atoms): 28 s on one H200.", "r²SCAN in our DFT code: both charges' relaxations, the points of both curves, and the searches for lower electronic states (190 atoms): 832 s on 32 vCPUs (AMD EPYC 9755).", "r²SCAN relaxation of the perfect supercell, and band edges in the primitive cell, in our DFT code (190 atoms): 12 s on 32 vCPUs (AMD EPYC)."]}